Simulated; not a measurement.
{"film": "amorphous Ga–Zn oxide (Ga:Zn = 2:1)", "defect": "one added H", "series": "Added H atoms in amorphous Ga–Zn oxide (Ga:Zn = 2:1), from site to site", "method": "Plane-wave PAW DFT in our DFT code, at the one k-point (¼, ¼, ¼) and at the film's own fixed lattice. r²SCAN found the structures, with the middle of a smooth cutoff at 330 eV in the searches and then at 540 eV. HSE06, DD-PBE0 and HISS are single points at those structures, at 510 eV. DD-PBE0 has 1/ε∞ = 0.313 of exact exchange, by the film's calculated ε∞, and HISS is a double range-separated hybrid. An even number of electrons was relaxed without spin, and then tested for a lower magnetic state in r²SCAN, but in the hybrids only at saddles with a narrow gap. \"HSE06, relaxed\" is no single point, but has each structure converged again in HSE06. At each charge DFT relaxed starting structures about the site, and for a full shell that stayed there a learned potential proposed more. The lowest form at the site was taken, which needn't be the lowest in the cell. Where hops were searched, it then settled, step by step, into any lower minimum that it reaches with its electrons kept, either over less than 0.2 eV or, if that minimum is no hop away, by a way no higher than its lowest hop. Values are for the settled form unless they say otherwise. H was searched throughout one sphere, of radius 3.5 Å about an O, so its forms lie at different places. At +1 it's a hydroxyl. At −1 it was searched as H⁻ on metal, and separately as a hydroxyl beside two electrons that metals trap within 4.2 Å of the H, and a level takes the lower of those in each method unless it says otherwise. That second search mostly began by drawing two metals together as the O between them made way. It had no learned potential, hops or settling, so how fast its form arises is unknown, and charge 0 wasn't started from it. A hop moves an O or H by over 1.5 Å to another site, or changes what an H is bonded to. It keeps any trapped electrons at every minimum and saddle on its way, and in r²SCAN has a barrier back of at least 0.15 eV. Its barrier is r²SCAN's highest saddle over the start, with no zero-point energy or correction for images. Where it has several, those within 0.1 eV of that one were tested too, and some lower ones, as where its prefactor is large. Its rate adds the waiting time over any of them that lengthens the wait by a quarter or more in some method. An untested one may still be the slowest. A rate is along that one way, and counts no time in any minimum but the start. A hop's end may fall further. A single hop may be undone, so these aren't the activation energies of diffusion. Climbing-image nudged elastic bands (NEBs) ran towards the likeliest neighbouring minima. A saddle was sought at each hump, and any that converged was relaxed down both sides, until saddles, or NEBs with no hump, joined the two ends, or a few rounds had run. The lowest hops found are given, with each sort of end in turn. Rates are from harmonic transition-state theory with quantum modes and no thermal expansion, times Skodje and Truhlar's tunnelling factor for a parabolic barrier. A prefactor is one saddle's rate divided by exp(−barrier/kT), so it includes the zero-point energy, which the barrier leaves out. Every method's rate has r²SCAN's prefactor, in which any other mode within 15 cm⁻¹ of zero counts as 15. The modes are the whole cell's, at the lower cutoff. Structures and charges are r²SCAN's. In, Ga and Zn count as bonded to O within 2.65, 2.35 and 2.5 Å, and to H within 2.45, 2.2 and 2.25. A bond to O is broken or made if it passes that by 0.15 Å on both sides. Coordinates are in Å from the O, the vacant site, the H or the middle of two H.", "film's_making": "The film is modelled by 8 cubic, periodic and stoichiometric cells of 168 atoms, with no surface and no hydrogen of their own. A learned potential cooled each from a melt, at 10 K/ps from 1,900 to 700 K, at no pressure. r²SCAN relaxed the cells to zero pressure, though a cube keeps a shear stress of about 1 GPa, and aged them: it put a vacancy (neutral, and +2) or a proton at each O, or a hydride beside each metal atom, relaxed, undid that and relaxed again, and kept any form that was over 0.04 eV lower with no O–O or metal–metal bond. A wider search can still find lower ones. A sputtered or ALD film isn't made so, and its structure may differ.", "known_errors": "At 34 sites r²SCAN's search was repeated with twice the effort and another seed. Of their 50 lowest barriers, 37 stayed within 0.05 eV. The rest moved by a median of 24%, and three several-fold, mostly as the defect began in another form. At the full cutoff and with opposite finite differences, 12 hops' r²SCAN prefactors moved by 0.08 of a decade (root mean square; 20%), but the harmonic approximation itself wasn't tested. Converged again in cells eight times as large, in r²SCAN at the lower cutoff, 61 barriers moved by 0.10 eV (root mean square; 12% of their mean), and most where the defect rearranges the film widely. Nine more had saddles whose filled level lay over r²SCAN's conduction edge or within 0.3 eV of it, and at least four of those ionised. Even with their electrons kept at the defect, the nine fell by 25% on average (17% in HSE06 at those structures), and two by over 75%. At the same structures, 31 r²SCAN barriers differed in VASP by 0.05 eV (root mean square; 6%). Against the RPA at the same structures, 36 barriers of defects with H were on average 12% lower in r²SCAN, and 7 to 8% in HSE06 and DD-PBE0, while HISS's scattered by 12%. For 24 of bare vacancies, the root mean square difference was 5% in HSE06 and DD-PBE0, 10% in r²SCAN and 14% in HISS. ", "lab_check": "We found no measurement of single hops in a film, or of H⁻'s, so only H⁺'s long-range diffusion was tested. For H⁺ in crystalline In₂O₃, HSE06's diffusivity at 450 °C was 6 times the measured one, within our bar of 30 times, but its activation energy was 44% (0.21 eV) too high, which misses our bar of 25%. In amorphous InGaZnO₄, HSE06's diffusivity (a geometric mean of eight cells) was off from four measured ones by a factor of 12 (from the logarithms' root mean square), within the bar of 30, being about 12 times too low at 100 °C and 19 times too high at 400. Its activation energy was 54% (0.44 eV) over the slope through those four, which misses the bar of 25%, and the other methods' were 46 to 68% over. The search was widened after the first comparison, in which HSE06 had a factor of 14 and 61%. The four are from one study, by way of a later paper's figure, of films rich in H whose ratio we took to be 1:1:1, and don't lie on one line: deuterium's slope up to 200 °C is 0.89 eV, and H's from 300 °C is 1.29. In crystalline ZnO, where we set no bar as measured slopes disagree, HSE06's diffusivity at 300 °C was about 85 times two measured ones, which traps may lower. Models of films' anneals and transistors' drift that were built on like calculations have missed their tests against measurements.", "cell": {"atoms": "Ga48 Zn24 O96", "side_Å": 12.69, "film's_density_g/cm³": 5.08}, "site": "cell 3, site 93, an O that was chosen at random, apart from its cell's others", "charges": [{"charge": "+1", "start": {"hydrogen_is": "a hydroxyl", "hydrogen": [{"nearest_O_Å": 0.973, "next_O_Å": 2.12, "between_those_O_Å": 2.77, "nearest_O's_metals": "Ga at 1.93 Å (5 O), Zn at 2.08 Å (5 O), Zn at 2.16 Å (5 O)", "Bader_charge_e": 0.59}]}, "search": "19 relaxations at neighbouring places, 29 NEBs and 37 saddles", "hops": [{"hop": "the proton moves to another O", "saddles_on_the_way": 1, "H_moves_Å": [1.0], "film's_change": {"furthest_move": "Zn by 0.97 Å", "move_over_0.5_Å": "1 Zn", "bonds_broken": "1 Ga–O and 1 Zn–O", "bonds_made": "1 Zn–O"}, "saddle": {"its_unstable_mode_moves_most": "H", "hydrogen": [{"nearest_O_Å": 1.18, "next_O_Å": 1.25, "between_those_O_Å": 2.4, "nearest_O's_metals": "Ga at 1.89 Å (5 O), Zn at 2.03 Å (4 O), Zn at 2.05 Å (5 O)", "Bader_charge_e": 0.61}], "atoms_within_3.5_Å_of_the_moving_H_xyz": "H 0.00 0.00 0.00; O 0.42 0.29 -1.06; O -0.06 -0.22 1.23; Zn 1.55 1.41 0.24; Ga -1.39 -1.51 1.25; Zn 1.52 -1.29 -1.71; Zn 1.44 -1.58 1.54; O -2.34 -1.36 -0.30; Ga -0.59 1.08 -2.45; O 2.63 -1.50 -0.03; O 0.09 -2.70 -1.42; O 0.55 3.08 0.27; Ga -1.55 -2.06 -1.83; O -2.21 1.61 -1.72; O -0.20 -2.90 1.43; O 2.17 0.95 2.25; Zn -3.28 0.26 -0.85", "imaginary_wavenumber_cm⁻¹": 671}, "end": {"hydrogen_is": "a hydroxyl", "hydrogen": [{"nearest_O_Å": 0.998, "next_O_Å": 1.66, "between_those_O_Å": 2.64, "nearest_O's_metals": "Ga at 1.87 Å (4 O), Zn at 2.16 Å (5 O)", "Bader_charge_e": 0.62}]}, "end_over_the_start_eV": {"r²SCAN": 0.1, "HSE06": 0.07, "DD-PBE0": 0.08, "HISS": 0.08, "HSE06, relaxed": 0.07}, "barrier_eV": {"r²SCAN": 0.28, "HSE06": 0.28, "DD-PBE0": 0.31, "HISS": 0.33, "HSE06, relaxed": 0.28}, "barrier's_range_across_methods": {"eV": 0.06, "percent_of_their_mean": 20}, "repeats": [{"method": "r²SCAN in VASP 6.6.1, with its usual PAW potentials (In_d, Ga_d, Zn, O and H), at 600 eV and at the same k-point and structures. Where a filled level lies within 0.5 eV of the conduction edge, the lower of a singlet and a triplet is taken. A charged cell's PBEsol start warns of BRMIX, as it begins from neutral atoms.", "barrier_eV": 0.26}], "zero-point_change_eV": -0.12, "rates": {"100 °C": {"prefactor_THz": 250.0, "log10_of_the_rate_per_second": {"r²SCAN": 10.7, "HSE06": 10.6, "DD-PBE0": 10.2, "HISS": 9.9, "HSE06, relaxed": 10.5}, "range_in_decades": 0.8, "H's_rate_over_D's": 3.9}, "250 °C": {"prefactor_THz": 82.0, "log10_of_the_rate_per_second": {"r²SCAN": 11.3, "HSE06": 11.2, "DD-PBE0": 10.9, "HISS": 10.7, "HSE06, relaxed": 11.2}, "range_in_decades": 0.6, "H's_rate_over_D's": 2.7}, "400 °C": {"prefactor_THz": 45.0, "log10_of_the_rate_per_second": {"r²SCAN": 11.6, "HSE06": 11.5, "DD-PBE0": 11.3, "HISS": 11.1, "HSE06, relaxed": 11.5}, "range_in_decades": 0.4, "H's_rate_over_D's": 2.2}}}, {"hop": "the proton moves to another O", "saddles_on_the_way": 2, "at_the_highest": "H turns on its O", "H_moves_Å": [2.99], "film's_change": {"furthest_move": "O by 0.57 Å", "move_over_0.5_Å": "3 O", "bonds_broken": "1 Ga–O", "bonds_made": "1 Ga–O and 1 Zn–O"}, "saddle": {"its_unstable_mode_moves_most": "H", "hydrogen": [{"nearest_O_Å": 0.962, "next_O_Å": 2.26, "between_those_O_Å": 3.2, "nearest_O's_metals": "Ga at 1.88 Å (5 O), Zn at 2.04 Å (4 O)", "Bader_charge_e": 0.53}], "atoms_within_3.5_Å_of_the_moving_H_xyz": "H 0.00 0.00 0.00; O -0.26 -0.79 -0.48; Zn 1.11 0.40 1.61; Ga -1.30 0.11 -1.76; O -0.01 1.95 1.14; O -0.11 1.67 -1.71; O -0.29 -0.99 2.46; Zn 1.06 -2.28 -0.87; O 2.72 0.42 0.62; Ga -0.11 2.97 -0.44; O -2.85 0.69 -0.95; O 2.14 -2.47 0.84", "imaginary_wavenumber_cm⁻¹": 514}, "end": {"hydrogen_is": "a hydroxyl", "hydrogen": [{"nearest_O_Å": 1.0, "next_O_Å": 1.67, "between_those_O_Å": 2.61, "nearest_O's_metals": "Ga at 1.96 Å (4 O), Ga at 2.00 Å (5 O), Ga at 2.30 Å (5 O)", "Bader_charge_e": 0.63}]}, "end_over_the_start_eV": {"r²SCAN": 0.36, "HSE06": 0.38, "DD-PBE0": 0.41, "HISS": 0.44, "HSE06, relaxed": 0.38}, "barrier_eV": {"r²SCAN": 0.8, "HSE06": 0.83, "DD-PBE0": 0.83, "HISS": 0.83, "HSE06, relaxed": 0.83}, "barrier's_range_across_methods": {"eV": 0.03, "percent_of_their_mean": 4}, "zero-point_change_eV": -0.02, "rates": {"100 °C": {"prefactor_THz": 15.0, "log10_of_the_rate_per_second": {"r²SCAN": 2.4, "HSE06": 2.0, "DD-PBE0": 2.0, "HISS": 2.0, "HSE06, relaxed": 2.0}, "range_in_decades": 0.4, "H's_rate_over_D's": 1.6}, "250 °C": {"prefactor_THz": 14.0, "log10_of_the_rate_per_second": {"r²SCAN": 5.5, "HSE06": 5.2, "DD-PBE0": 5.1, "HISS": 5.2, "HSE06, relaxed": 5.2}, "range_in_decades": 0.3, "H's_rate_over_D's": 1.5}, "400 °C": {"prefactor_THz": 14.0, "log10_of_the_rate_per_second": {"r²SCAN": 7.2, "HSE06": 6.9, "DD-PBE0": 6.9, "HISS": 7.0, "HSE06, relaxed": 6.9}, "range_in_decades": 0.2, "H's_rate_over_D's": 1.4}}}, {"hop": "the proton moves to another O", "saddles_on_the_way": 1, "H_moves_Å": [1.71], "film's_change": {"furthest_move": "Ga by 0.99 Å", "move_over_0.5_Å": "1 Ga", "bonds_broken": "1 Ga–O", "bonds_made": "1 Ga–O and 1 Zn–O"}, "saddle": {"its_unstable_mode_moves_most": "H", "hydrogen": [{"nearest_O_Å": 1.163, "next_O_Å": 1.32, "between_those_O_Å": 2.39, "nearest_O's_metals": "Ga at 1.89 Å (6 O), Zn at 2.00 Å (5 O), Zn at 2.12 Å (4 O)", "Bader_charge_e": 0.61}], "atoms_within_3.5_Å_of_the_moving_H_xyz": "H 0.00 0.00 0.00; O 1.04 -0.50 -0.13; O -1.04 0.61 -0.52; Ga 0.69 0.02 -1.92; Zn 2.18 0.42 1.24; Zn -2.48 -0.54 0.07; O -1.49 -2.12 0.66; O -0.76 -1.51 -2.23; O 0.79 -0.91 2.56; O 1.32 2.24 1.15; Zn -1.71 2.29 0.10; O 1.45 1.79 -1.81; Ga -0.77 -2.82 -0.89; Ga -0.53 -2.15 2.21; Zn 2.26 -2.13 -0.71; Ga 1.17 3.06 -0.51; O -1.56 2.34 2.07", "imaginary_wavenumber_cm⁻¹": 921}, "end": {"hydrogen_is": "a hydroxyl", "hydrogen": [{"nearest_O_Å": 0.974, "next_O_Å": 2.03, "between_those_O_Å": 2.92, "nearest_O's_metals": "Zn at 1.92 Å (4 O), Zn at 1.97 Å (4 O)", "Bader_charge_e": 0.59}]}, "end_over_the_start_eV": {"r²SCAN": 0.26, "HSE06": 0.29, "DD-PBE0": 0.33, "HISS": 0.44, "HSE06, relaxed": 0.29}, "barrier_eV": {"r²SCAN": 0.82, "HSE06": 0.9, "DD-PBE0": 0.99, "HISS": 1.15, "HSE06, relaxed": 0.9}, "barrier's_range_across_methods": {"eV": 0.33, "percent_of_their_mean": 34}, "zero-point_change_eV": -0.17, "rates": {"100 °C": {"prefactor_THz": 990.0, "log10_of_the_rate_per_second": {"r²SCAN": 3.9, "HSE06": 2.8, "DD-PBE0": 1.7, "HISS": -0.5, "HSE06, relaxed": 2.8}, "range_in_decades": 4.4, "H's_rate_over_D's": 4.8}, "250 °C": {"prefactor_THz": 210.0, "log10_of_the_rate_per_second": {"r²SCAN": 6.4, "HSE06": 5.6, "DD-PBE0": 4.8, "HISS": 3.2, "HSE06, relaxed": 5.6}, "range_in_decades": 3.1, "H's_rate_over_D's": 3.0}, "400 °C": {"prefactor_THz": 95.0, "log10_of_the_rate_per_second": {"r²SCAN": 7.8, "HSE06": 7.2, "DD-PBE0": 6.6, "HISS": 5.4, "HSE06, relaxed": 7.2}, "range_in_decades": 2.4, "H's_rate_over_D's": 2.4}}}]}, {"charge": "−1", "start": {"hydrogen_is": "H on metal", "hydrogen": [{"nearest_O_Å": 2.423, "its_metals": "Ga at 1.67 Å (5 O), Zn at 1.75 Å (4 O)", "Bader_charge_e": -0.5}]}, "search": "22 relaxations at neighbouring places, 18 NEBs and 27 saddles", "ionising": "It can give electrons to the conduction band, as it becomes a hydroxyl. In r²SCAN the lowest such way found has its top 1.64 eV over the start. That is only an upper bound, and has no rate, since the band lies well over its true edge at this k-point.", "hops": [{"hop": "H moves among the metals", "saddles_on_the_way": 1, "H_moves_Å": [2.25], "film's_change": {"furthest_move": "O by 0.96 Å", "move_over_0.5_Å": "1 O", "bonds_made": "1 Ga–O"}, "saddle": {"its_unstable_mode_moves_most": "H", "hydrogen": [{"nearest_O_Å": 2.36, "its_metals": "Zn at 1.66 Å (4 O), Zn at 2.07 Å (5 O)", "Bader_charge_e": -0.45}], "atoms_within_3.5_Å_of_the_moving_H_xyz": "H 0.00 0.00 0.00; Zn -1.48 0.70 -0.25; Zn -0.30 -0.63 1.95; Ga 2.06 1.00 0.30; O 1.61 -0.14 1.72; O -1.40 0.97 1.75; O 2.26 -0.31 -1.15; O -2.03 -1.06 -1.19; O -1.06 1.83 -1.91; Ga -0.62 -1.93 -2.08; O 0.39 -2.91 -0.91; O 1.87 2.28 -1.14; Ga 0.24 3.04 -1.40; O 0.14 -0.81 -3.35; O 1.72 2.43 1.76", "imaginary_wavenumber_cm⁻¹": 296}, "end": {"hydrogen_is": "H on metal", "hydrogen": [{"nearest_O_Å": 2.305, "its_metals": "Zn at 1.64 Å (5 O), Zn at 1.80 Å (4 O)", "Bader_charge_e": -0.42}]}, "end_over_the_start_eV": {"r²SCAN": 0.43, "HSE06": 0.53, "DD-PBE0": 0.6, "HISS": 0.74, "HSE06, relaxed": 0.53}, "barrier_eV": {"r²SCAN": 0.65, "HSE06": 0.71, "DD-PBE0": 0.76, "HISS": 0.87, "HSE06, relaxed": 0.71}, "barrier's_range_across_methods": {"eV": 0.22, "percent_of_their_mean": 30}, "repeats": [{"method": "r²SCAN in VASP 6.6.1, with its usual PAW potentials (In_d, Ga_d, Zn, O and H), at 600 eV and at the same k-point and structures. Where a filled level lies within 0.5 eV of the conduction edge, the lower of a singlet and a triplet is taken. A charged cell's PBEsol start warns of BRMIX, as it begins from neutral atoms.", "barrier_eV": 0.61}], "zero-point_change_eV": -0.07, "rates": {"100 °C": {"prefactor_THz": 60.0, "log10_of_the_rate_per_second": {"r²SCAN": 5.0, "HSE06": 4.2, "DD-PBE0": 3.6, "HISS": 2.0, "HSE06, relaxed": 4.2}, "range_in_decades": 3.0, "H's_rate_over_D's": 1.7}, "250 °C": {"prefactor_THz": 39.0, "log10_of_the_rate_per_second": {"r²SCAN": 7.3, "HSE06": 6.8, "DD-PBE0": 6.3, "HISS": 5.2, "HSE06, relaxed": 6.7}, "range_in_decades": 2.2, "H's_rate_over_D's": 1.5}, "400 °C": {"prefactor_THz": 32.0, "log10_of_the_rate_per_second": {"r²SCAN": 8.6, "HSE06": 8.2, "DD-PBE0": 7.8, "HISS": 7.0, "HSE06, relaxed": 8.2}, "range_in_decades": 1.7, "H's_rate_over_D's": 1.4}}}, {"hop": "H moves among the metals", "saddles_on_the_way": 1, "H_moves_Å": [3.11], "film's_change": {"furthest_move": "O by 0.95 Å", "move_over_0.5_Å": "3 O", "bonds_broken": "1 Ga–O"}, "saddle": {"its_unstable_mode_moves_most": "H", "hydrogen": [{"nearest_O_Å": 2.332, "its_metals": "Zn at 1.61 Å (4 O), Ga at 2.13 Å (4 O)", "Bader_charge_e": -0.45}], "atoms_within_3.5_Å_of_the_moving_H_xyz": "H 0.00 0.00 0.00; Zn -0.78 -0.88 -1.10; Ga -1.26 0.11 1.72; O -1.23 -1.63 1.13; O 0.50 2.18 -0.98; Ga 1.42 1.93 0.56; O -0.06 1.74 1.84; O 2.56 0.49 0.73; O -0.22 0.01 -2.89; Zn 0.30 -2.83 0.61; O 2.09 -2.05 0.43; Ga 1.08 1.26 -2.47; O -2.56 -0.30 -1.69; Ga 2.87 -0.82 -0.77; O -2.76 1.11 1.02; Zn 2.04 -0.92 2.25; O -0.58 -2.81 -1.48; O 2.69 0.45 -2.19", "imaginary_wavenumber_cm⁻¹": 119}, "end": {"hydrogen_is": "H on metal", "hydrogen": [{"nearest_O_Å": 2.268, "its_metals": "Ga at 1.57 Å (3 O), Zn at 2.19 Å (5 O)", "Bader_charge_e": -0.42}]}, "end_over_the_start_eV": {"r²SCAN": 0.11, "HSE06": 0.08, "DD-PBE0": 0.06, "HISS": 0.02, "HSE06, relaxed": 0.09}, "barrier_eV": {"r²SCAN": 0.82, "HSE06": 0.87, "DD-PBE0": 0.92, "HISS": 1.03, "HSE06, relaxed": 0.88}, "barrier's_range_across_methods": {"eV": 0.21, "percent_of_their_mean": 24}, "zero-point_change_eV": -0.07, "rates": {"100 °C": {"prefactor_THz": 22.0, "log10_of_the_rate_per_second": {"r²SCAN": 2.3, "HSE06": 1.6, "DD-PBE0": 1.0, "HISS": -0.6, "HSE06, relaxed": 1.4}, "range_in_decades": 2.9, "H's_rate_over_D's": 1.3}, "250 °C": {"prefactor_THz": 15.0, "log10_of_the_rate_per_second": {"r²SCAN": 5.3, "HSE06": 4.8, "DD-PBE0": 4.3, "HISS": 3.3, "HSE06, relaxed": 4.7}, "range_in_decades": 2.1, "H's_rate_over_D's": 1.2}, "400 °C": {"prefactor_THz": 13.0, "log10_of_the_rate_per_second": {"r²SCAN": 7.0, "HSE06": 6.6, "DD-PBE0": 6.2, "HISS": 5.4, "HSE06, relaxed": 6.5}, "range_in_decades": 1.6, "H's_rate_over_D's": 1.2}}}]}], "note_on_the_runs": "A run of rough relaxations has up to four, with the time of all and the steps of the longest.", "run_times": ["rough r²SCAN relaxations of a search, in our DFT code, 11 runs (169 atoms): 351 to 3,941 s each on 4 vCPUs (AMD EPYC, Intel Xeon).", "rough r²SCAN bands, with their saddles and descents, in our DFT code, 47 runs (169 atoms): 297 to 8,498 s each on 4 vCPUs (AMD EPYC, Intel Xeon).", "r²SCAN saddle search and single point, in our DFT code, 6 runs (169 atoms): 198 to 1,049 s each on 8 vCPUs (AMD EPYC, Intel Xeon).", "single points in HSE06, DD-PBE0, HISS, with the search for lower states, in our DFT code, 10 runs (169 atoms): 40 to 73 s each on one H100.", "HSE06 saddle search and single point, in our DFT code, 5 runs (169 atoms): 28 to 38 s each on one H100.", "r²SCAN relaxation and single point, in our DFT code, 5 runs (169 atoms): 154 to 499 s each on 8 vCPUs (AMD EPYC, Intel Xeon).", "HSE06 relaxation and single point, in our DFT code, 5 runs (169 atoms): 22 to 35 s each on one H100.", "the whole cell's rough r²SCAN force constants, by finite differences, in our DFT code, 7 runs (169 atoms): 170 to 250 s each on one H100."]}